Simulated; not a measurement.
{"formula": "LaCu4Ag", "space_group": "F-43m", "property": "orbital make-up of the electronic states", "method": {"name": "r²SCAN, with Löwdin's projections of the states", "program": "our DFT code", "known_error": "In our tests on 61 crystals, our DFT code and VASP agreed within 0.05 eV on a centre and 1 point on a share nine times in ten, but another choice of orbitals often changes a share by 10 to 60% of itself, and typically moves a centre by 0.1 eV, or by 0.3 for an early metal's d and 0.7 for a metal's p."}, "notes": ["Our DFT code projects the states on free atoms' orbitals, made orthogonal by Löwdin's method, and our own script averages over energy, so counts and shares are approximate.", "A shell's centre is the mean energy of the middle 80% of its filled states, over all its element's atoms, and its marks are the means around their 10% and 90% points. Its count includes its share of the bonds, so a formally empty shell has one too.", "Energies are from the Fermi level, and states are counted down to −12 eV, or −17 for La 5d. A shell may have gaps between its marks, so its centre is a mean and needn't be a level. Weight in a distant band can pull a mark far out, and the centre too.", "Densities of states are of both spins, and are converged to about 5%, except beside narrow peaks and in dips. Those at the Fermi level are averaged over about 0.1 eV, so beside a steep edge they take in its tail.", "The d shell of La is wide enough to take in part of the neighbours' states, so its weight in the filled states and at the Fermi level can be too high.", "The f shell of La is empty in the free atom, so its count is mixed in from other states, and its weight in the filled states and at the Fermi level depends much on the projection."], "caution": "Some of these results are doubtful; see the notes after them.", "values": {"filled_shells": {"La 5d": {"electrons_per_atom": 2.9, "centre_eV": -2.63, "lower_mark_eV": -5.6, "upper_mark_eV": -0.2}, "La 4f": {"electrons_per_atom": 0.2, "centre_eV": -2.42, "lower_mark_eV": -4.9, "upper_mark_eV": -0.2}, "Cu 3d": {"electrons_per_atom": 9.7, "centre_eV": -3.01, "lower_mark_eV": -4.1, "upper_mark_eV": -2.2}, "Ag 4d": {"electrons_per_atom": 9.7, "centre_eV": -5.0, "lower_mark_eV": -5.6, "upper_mark_eV": -3.4}}, "states_at_the_fermi_level_per_eV_per_atom": 0.42, "mean_states_per_eV_per_atom_in_ranges_from_the_fermi_level": {"−1.5 to 0 eV": 0.33, "−0.3 to 0 eV": 0.69, "0 to 0.3 eV": 0.32, "0 to 1.5 eV": 0.27}, "shares_at_the_fermi_level_percent": {"La 5d": 31, "Cu 3d": 20, "La 4f": 3, "Ag 4d": 1, "the rest": 45}, "states_at_the_fermi_level_per_eV_per_atom_of_its_element": {"La 5d": 0.77, "La 4f": 0.083, "Cu 3d": 0.12, "Ag 4d": 0.025}}, "structure": {"cell": {"a": 7.257}, "sites": [["La", "4a", 0, 0, 0], ["Cu", "16e", 0.6226, 0.6226, 0.6226], ["Ag", "4c", 0.25, 0.25, 0.25]], "relaxed_in": "r²SCAN", "starting_structure": "a calculated one from the Alexandria database"}, "ground_state": {"method": "r²SCAN", "program": "our DFT code", "energy_above_hull_meV_per_atom": 9, "magnetic_order": "none"}, "notes_on_the_results": {"notes": ["Within 1.5 eV of the Fermi level the density of states, per eV and atom and averaged over about 0.1 eV, is highest (0.73) at −0.15 eV. It stays above half of that from −0.42 to +0.03 eV. Within 1.5 eV of the Fermi level it is lowest (0.051) at +1.05 eV.", "The rest of the states lies in shells that aren't named, such as most elements' outer s, or in no orbital, as between the atoms. At the Fermi level it is so large that the named shells are a poor description. Most metals' empty p shells aren't projected on, so their neighbours' counts and shares take in part of that weight."]}, "run_times": {"this_property": ["Our DFT code, r²SCAN single point with density of states (6 atoms, 9×9×9 k-mesh, 16×16×16 k-mesh for the density of states): 29 s on 4 vCPUs (AMD EPYC)."]}}